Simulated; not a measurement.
{"formula": "Ti3Co2In3", "space_group": "P-62m", "property": "optical response and colour of a metal", "method": {"name": "r²SCAN", "program": "dft", "known_error": "In our tests on 21 metals, its reflectance near 633 nm missed the measured one by 4 percentage points in the median, but by 19 to 28 in copper, TiN and AuAl₂, and in an earlier test by 38 in VN."}, "notes": ["The spectrum is that of independent particles, without local fields or spin–orbit coupling. The free electrons' damping isn't calculated, but taken as 0.1 eV. The transitions between bands are smeared by 0.1 eV, and their lifetimes, which would smooth peaks and dips, are left out.", "A reflectance is a flat surface's at normal incidence, and the colour is that of its mirror reflection in daylight. They and ε are means over polarisations. The film is free-standing and has that mean ε, and the sunlight is AM1.5G. The sphere is far smaller than the wavelength, and a value for a range is a mean over photon energy.", "These are the figures of the magnetic order that is given, and can change much with that order. The plasma energy and colour can be far off if the moments are false.", "The lowest plasmon is taken as the first energy at which ε₁ rises through zero with an ε₂ under 2, or under 5 if that zero is sharp. The strongest peak of energy loss can lie far higher. Over 8 eV ε₁ often grazes zero, so the plasmon can be many eV wide, and another zero could have counted. Its energy hasn't been tested against measurement.", "The remaining notes are on the crystal's structure and ground state.", "r²SCAN puts the magnetic metals Cr, Fe and Co too low in energy beside many of their compounds, so one that has been made can seem unstable, most of all where that element is among its competing phases.", "r²SCAN can give a metal moments that are too large, or that the real one lacks, and can choose the wrong order."], "values": {"unscreened_plasma_energy_of_free_electrons_eV": 2.68, "least_unscreened_plasma_energy_over_polarisations_eV": 1.97, "polarisation_of_plasmon_and_onset": "along c", "lowest_plasmon_eV": 14.09, "interband_onset_eV": null, "reflectance_percent": {"450 nm": 53, "550 nm": 56, "633 nm": 58, "650 nm": 59}, "permittivity_at_633_nm": {"ε1": -0.61, "ε2": 26}, "interband_ε2": {"0.5 eV": 57, "0.75 eV": 34, "1 eV": 27, "1.25 eV": 32, "1.5 eV": 34, "2 eV": 24, "3 eV": 17, "5 eV": 10}, "plasmonic_quality_−ε1/ε2_at_633_nm": 0.02, "colour_CIELAB": {"L*": 79, "a*": 1, "b*": 3, "C*": 3}, "sunlight_absorbed_by_an_opaque_piece_percent": 43, "daylight_through_a_10_nm_film_percent": 20, "width_of_hyperbolic_range_eV": 0.0, "absorption_of_a_small_sphere_in_water_um2_per_um3": {"400 to 700 nm": 13, "700 to 1350 nm": 3.5}, "mean_interband_ε2_from_800_to_2500_nm": 34}, "structure": {"cell": {"a": 7.08, "c": 3.069}, "sites": [["Ti", "3f", 0.422, 0, 0], ["Co", "2d", "1/3", "2/3", 0.5], ["In", "3g", 0.7603, 0, 0.5]], "relaxed_in": "r²SCAN", "starting_structure": "a calculated one, made by putting other elements into a structure from the Materials Project or the Crystallography Open Database and relaxing it with the learned potential PET-OMat"}, "ground_state": {"method": "r²SCAN", "program": "dft", "energy_above_hull_meV_per_atom": 44, "magnetic_order": "antiferromagnetic"}, "notes_on_the_results": {"notes": ["The free electrons' plasma energy is 2.68 eV (2.0 across c and 3.7 along c). The plasmon is given for light polarised along c, where the crystal conducts best. That polarisation's ε₁ first rises through zero at 0.84 eV, but with an ε₂ of 18 that is too damped to count as a plasmon. The lowest zero that is sharp, or has little loss, is the plasmon at 14.09 eV.", "Up to 8 eV, the mean ε₂ of the transitions between bands has a local peak of 35 at 1.6 eV. For light polarised along c, the ε₂ of the transitions between bands is already over 1 at 0.3 eV, the lowest energy that is looked at, so no onset is given. A clear window, in which it stays under 1 just above the plasmon, is looked for only where the plasmon lies under 5 eV.", "At 633 nm, depending on the polarisation, it reflects 59% across c and 56% along c, a contrast of 3 points.", "The absorption of a small sphere of it in water has no strong, clear peak between 0.5 and 5 eV, but rises to 52 μm² per μm³ by 5 eV. The sphere's plasmon needs ε₁ near −3.5 and a small ε₂.", "From 2.53 eV to 3.11 eV, ε₁ is negative for one polarisation and positive for another, and that is the widest of several such stretches. But to count as hyperbolic it has to be larger in size than ε₂ in both, and no such range is 0.05 eV wide. Within that stretch it comes nearest at 2.80 eV, where ε is −2.2 + 18i across c and 2.4 + 19i along c."]}, "run_times": {"this_property": ["r²SCAN single point with independent-particle optics (8 atoms, 784 k-points, 122 bands, k·p interpolation between the k-points, spin-polarised): 60 s on 16 vCPUs (AMD EPYC)."]}}